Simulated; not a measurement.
{"formula": "Ti2Si2O7", "space_group": "C2/m", "property": "quasiparticle band gap", "method": {"name": "G₀W₀ from r²SCAN, without phonons or spin–orbit coupling, but for the values that name the coupling", "program": "VASP 6.6.1", "known_error": "In our tests on 16 magnetic insulators of 3d metals, G₀W₀ from r²SCAN missed the measured gap, mostly an optical one, by 0.35 eV on average and by 1.1 at worst, and was usually too narrow."}, "notes": ["The d orbitals of Ti are filled as in the ground state, but neither r²SCAN nor G₀W₀ has a U.", "Excitations within a partly filled d shell can absorb light far below this gap.", "VASP gives the quasiparticle levels, in the ground state's magnetic order, and our own scripts extrapolate them in k-points and basis and interpolate them between k-points.", "Coordinates of k are in the reciprocal axes of the conventional cell.", "The remaining notes are on the crystal's structure and ground state.", "r²SCAN+U can choose the wrong magnetic order, or give one to a crystal that really has none.", "A U can give moments to a compound with one d electron that really has none, as it does the metal SrVO₃, and VO₂, whose ions really pair."], "caution": "Some of these results are doubtful; see the notes after them.", "structure": {"cell": {"a": 6.401, "b": 8.435, "c": 4.606, "beta": 101.97}, "sites": [["Ti", "4g", 0, 0.3106, 0], ["Si", "4i", 0.2282, 0, 0.4067], ["O", "2c", 0, 0, 0.5], ["O", "4i", 0.3957, 0, 0.7249], ["O", "8j", 0.2397, 0.1589, 0.2075]], "relaxed_in": "r²SCAN+U (U = 1.4 eV on Ti)", "starting_structure": "a calculated one from the Open Quantum Materials Database"}, "values": {"band_gap_eV": 3.1, "gap_type": "indirect, but nearly direct", "valence_top_at": "zone-boundary point k = (0.5, 0.5, −0.5)", "conduction_bottom_at": "zone-boundary point k = (0, 1, 0.5)", "least_direct_gap_eV": 3.14, "least_direct_gap_at": "zone-boundary point k = (0, 1, 0.5)", "numerical_error_eV": 0.19, "band_gap_with_spin_orbit_eV": 3.1, "band_gap_in_r²SCAN_eV": 1.01, "quasiparticle_weight_at_valence_top": 0.71, "quasiparticle_weight_at_conduction_bottom": 0.72}, "ground_state": {"method": "r²SCAN+U", "program": "our DFT code", "energy_above_hull_meV_per_atom": 3, "band_gap_eV": 2.05, "magnetic_order": "antiferromagnetic"}, "notes_on_the_results": {"notes": ["Other k-points, in another valley or along a flat band, lie so near an edge in energy that whether the gap is direct is too close to tell.", "By their charge within the atoms' spheres, the states at the top are 76% Ti d, and those at the bottom 74% Ti d. In these runs r²SCAN's own gap is 1.01 eV. The electrons' permittivity ε∞, in the RPA on r²SCAN's orbitals, is 3.6 on the finest mesh. The quasiparticles' weights Z are 0.71 at the top and 0.72 at the bottom.", "Convergence: meshes of 8 and 12 k-points, with the screening and the empty bands cut off at 100 eV, put the two edge states 2.99 eV apart. Extrapolating the mesh changes that by −0.01 eV, and extrapolating the basis by +0.12 eV. These steps are numerical, and only their sum is G₀W₀'s gap. The basis's effect was found on a coarse mesh, with cutoffs of up to 400 eV, and carried to these states by a fit on their orbitals. The gap's numerical error is about ±0.19 eV, mostly from the basis.", "With spin–orbit coupling and the spins along c, the gap is 3.10 eV. The shifts are those of like states in PBEsol+U, at the edges' k-points and others near them in energy. They are found in a fixed potential, so any reordering of the d orbitals is left out. Self-consistent r²SCAN+U was tried first, but didn't finish, or didn't reach this state or find its like levels."]}, "run_times": {"this_property": ["Our DFT code, r²SCAN+U single point with band energies (11 atoms, 324 k-points, bands at 3 k-points, spin-polarised): 12 s on 16 vCPUs (Intel Xeon)."]}}